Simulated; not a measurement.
{"formula": "AgPS", "space_group": "Pnma", "property": "point defect", "of": {"defect": "P vacancy"}, "method": {"name": "DD-RSH-CAM supercell at one k-point, with the atoms held where r²SCAN left them after a search in PBEsol, and corrected for its size", "program": "VASP 6.6.1, with our DFT code for the band gap and the permittivities, and pydefect 0.10.1 for the correction"}, "notes": ["Those differ slightly, which adds to the error of any difference between the runs, and can by itself fail a check.", "Charges from +3 to −1 were calculated, in a supercell of 72 atoms whose images lie 11.8 Å apart. There, at one mean-value k-point, away from Γ, VASP relaxed 16 defect structures with PBEsol, and then, with r²SCAN, the best at each charge that the defect held. A relaxation stops, often at its first step in the second functional, once it is predicted to gain under 4 meV more in the first or 8 meV in the second, and that gain is counted. One that runs out of steps may have up to 50 meV left. The size correction (after Kumagai and Oba) uses a static permittivity of 9.6 to 10.6 by axis, from our DFT code's perturbation theory with r²SCAN. That functional gives this crystal a direct gap of only 0.49 eV, so the permittivity is a rough one, from a coarse k-mesh that avoids the points of high symmetry.", "The remaining notes are on the crystal's structure and ground state.", "r²SCAN puts Cu's and Ag's filled d levels too high, so such a compound's gap is typically 0.6 to 1.1 eV too narrow, and can close."], "caution": "Some of these results are doubtful; see the notes after them.", "structure": {"cell": {"a": 11.992, "b": 3.541, "c": 5.878}, "sites": [["Ag", "4c", 0.1468, 0.25, 0.0913], ["P", "4c", 0.0013, 0.25, 0.3739], ["S", "4c", 0.3428, 0.25, 0.2666]], "relaxed_in": "r²SCAN", "starting_structure": "a calculated one from the Alexandria database"}, "values": {"host_band_gap_eV": 0.99, "stable_charges": [1, 0, -1], "transition_levels": [{"charges": "+1/0", "above_valence_band_eV": 0.55, "below_conduction_band_eV": 0.44}, {"charges": "0/-1", "above_valence_band_eV": 0.74, "below_conduction_band_eV": 0.26}]}, "ground_state": {"method": "r²SCAN", "program": "our DFT code", "energy_above_hull_meV_per_atom": 35, "magnetic_order": "none"}, "notes_on_the_results": {"notes": ["VASP then ran DD-RSH-CAM on three of the defect's structures and on the perfect cell, with the atoms held. Those are the states that were stable in r²SCAN or might become so, and the hybrid hasn't tested any other charge. The valence-band top is the perfect cell's highest level, moved by r²SCAN's step from its k-point to the true top, and the gap of 1.0 eV is DD-RSH-CAM's by our DFT code. DD-RSH-CAM's share of exact exchange falls from 100% at short range to 11% at long range, which is the inverse of the crystal's electronic permittivity, and is half way between at 0.4 Å.", "As the Fermi level rises through the gap, the defect's charge goes from +1 to 0, then −1. (+1/0) lies 0.55 eV above the valence-band top and 0.44 eV below the conduction-band bottom. (0/−1) lies 0.74 eV above the valence-band top and 0.26 eV below the conduction-band bottom.", "Counting from the valence-band top, the study from r²SCAN's energies, in HSE06's gap of 0.9 eV, has (+1/0) at 0.49 eV; (0/−1) at 0.72 eV. That puts (+1/0) 0.40 eV and (0/−1) 0.17 eV below HSE06's conduction-band bottom.", "At a charge of +1, one S atom nearby moves 2.0 Å, into the empty site, and then has 2 P at 2.24 to 2.27 Å and 1 Ag at 2.49 Å. At a charge of 0, with one unpaired electron and 46% of the atoms' spin on one P, one S atom nearby moves 1.9 Å, into the empty site, and then has 1 P at 2.07 Å and 1 Ag at 2.45 Å. At a charge of −1, one S atom nearby moves 1.6 Å towards the site, and then has 1 P at 2.09 Å and 1 Ag at 2.51 Å.", "At a charge of +1 it has in effect become S on P's site beside a vacancy of S. No barrier to that change was calculated, so a plain vacancy may persist, with other levels. Only the nearest neighbours are listed, so longer bonds may be left out.", "The charge 0 is stable by only 0.09 eV, which is within this method's error, so it may not be stable at all."], "on_the_method": {"known_error": "This sort of defect wasn't checked systematically, but donors' levels deeper than 0.1 eV were 0.4 eV from measured ones on average, and anion vacancies' 0.2 eV."}}, "run_times": {"this_property": ["Our DFT code, r²SCAN DFPT permittivity and Born charges with their ground state (12 atoms, 160 k-points, further k-points of its own for the field's response): 6 s on one H100 GPU.", "Our DFT code, RPA@r²SCAN dielectric matrix at one q-point with its ground state (12 atoms, 4 k-points, 1,041 empty bands, 150 eV screening cutoff): 26 s on 16 vCPUs (AMD EPYC).", "Our DFT code, DD-RSH-CAM single point, 2 runs (12 atoms, 64 k-points): 65 to 88 s each on 16 vCPUs (AMD EPYC).", "Our DFT code, DD-RSH-CAM's screened stand-in single point with band energies (12 atoms, 64 k-points, bands at 1 k-point): 98 s on 16 vCPUs (AMD EPYC).", "Our DFT code, r²SCAN single point (12 atoms, 48 k-points): 8 s on 4 vCPUs (AMD EPYC).", "Our DFT code, HSE06 single point with band energies (12 atoms, 64 k-points, bands at 1 k-point): 65 s on 16 vCPUs (AMD EPYC).", "Our DFT code, HSE06 single point (12 atoms, 64 k-points): 46 s on 16 vCPUs (AMD EPYC).", "Our DFT code, r²SCAN single point with band energies (12 atoms, 120 k-points, bands at 4 k-points): 10 s on 4 vCPUs (AMD EPYC).", "Our DFT code, r²SCAN DFPT permittivity and Born charges with their ground state (12 atoms, 30 k-points): 1.8 min on 16 vCPUs (AMD EPYC).", "Our DFT code, r²SCAN DFPT Γ-point phonons with their ground state (12 atoms, 30 k-points): 6.3 min on 16 vCPUs (AMD EPYC).", "pydefect, finite-size charge corrections, 17 runs: 2 to 4 s each on 4 vCPUs, summing to 38 s.", "Its runs, timed or not, include those on the perfect crystal, and the semilocal search for the defect's structures."]}}